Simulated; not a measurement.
{"formula": "V4AuGa", "space_group": "Cmmm", "property": "relaxed structure and formation energy", "method": {"name": "r²SCAN", "program": "our DFT code", "known_error": "On magnetic metals in our tests, it missed measured formation enthalpies by 0.08 eV per atom and volumes by 2% on average. Its competing phases and elements may have used any of our builds. Put on one zero, their energies agreed within 0.13 meV per atom in nine of ten, but about one magnetic run in fifty ended in another state."}, "notes": ["A learned potential took the relaxation's first steps, and DFT finished it. No distortion of lower symmetry was looked for, except any that an order of spins or orbitals brings, so the crystal may be unstable against one.", "The values with spin–orbit coupling rest on a further run, with no atom moved and the spins started along c. All the others leave it out. In our tests on six compounds, our DFT code and VASP differed by 0.01 eV per atom on average in the coupling's effect on the formation energy.", "The hull is built from a list of measured and predicted phases of these elements, in the same method. Most of those were relaxed by a learned potential and then loosely by DFT, which in a few left the potential's cell as it was.", "In our tests the cohesive energies of 22 transition metals missed by 0.4 eV per atom on average, and a compound carries its elements' errors in proportion.", "The states at the Fermi level are averaged over about 0.1 eV.", "A label such as V1 counts that element's sites, in the structure's order.", "The formation energy is relative to bcc V, fcc Au and α-Ga.", "Our list of phases has no other structure of this formula, so none was compared.", "r²SCAN can give a metal moments that are too large, or that the real one lacks, and can choose the wrong order."], "caution": "Some of these results are doubtful; see the notes after them.", "values": {"formation_energy_eV_per_atom": -0.118, "energy_above_hull_meV_per_atom": 116, "cohesive_energy_eV_per_atom": 4.28, "band_gap_eV": 0.0, "states_at_fermi_level_per_eV_per_atom": 0.92, "unenhanced_sommerfeld_coefficient_mJ_per_K2_per_mol_of_atoms": 2.16, "density_g_per_cm3": 8.94, "volume_Å3_per_atom": 14.57, "magnetic_order": "antiferromagnetic", "kind_of_order_is_decided_in_this_method": true, "net_moment_μB_per_formula_unit": 0.0, "formation_energy_with_spin_orbit_eV_per_atom": -0.137, "band_gap_with_spin_orbit_eV": 0.0, "states_at_fermi_level_with_spin_orbit_per_eV_per_atom": 0.89, "dimensions_of_bonding": 3, "is_polar": false, "nearest_neighbours_Å": {"V–V": 2.55, "V–Ga": 2.69, "V–Au": 2.7}, "neighbours": {"V1": "9 V (4 at 2.57 to 2.62 and 5 at 3.01 to 3.17 Å), 2 Ga at 2.69 Å and 3 Au (2 at 2.70 and 1 at 2.86 Å)", "V2": "9 V (4 at 2.55 to 2.57 and 5 at 3.16 to 3.17 Å), 2 Au at 2.73 Å and 3 Ga (2 at 2.75 and 1 at 2.78 Å)", "Au": "10 V (4 at 2.70, 4 at 2.73 and 2 at 2.86 Å) and 4 Ga at 3.16 Å", "Ga": "10 V (4 at 2.69, 4 at 2.75 and 2 at 2.78 Å) and 4 Au at 3.16 Å"}, "lowest_mixture_of_other_formulas": [{"formula": "V3Ga", "space_group": "Fm-3m", "share_of_atoms": 0.667, "formation_energy_eV_per_atom": -0.278, "structure_is_from": "our own calculations"}, {"formula": "VAu2", "space_group": "Immm", "share_of_atoms": 0.2, "formation_energy_eV_per_atom": -0.168, "structure_is_from": "the Materials Project"}, {"formula": "V3Au", "space_group": "Pm-3n", "share_of_atoms": 0.133, "formation_energy_eV_per_atom": -0.121, "structure_is_from": "the Materials Project"}], "energy_above_that_mixture_meV_per_atom": 116}, "structure": {"cell": {"a": 4.495, "b": 8.728, "c": 4.455}, "sites": [["V", "4i", 0, 0.3276, 0], ["V", "4j", 0, 0.181, 0.5], ["Au", "2a", 0, 0, 0], ["Ga", "2c", 0.5, 0, 0.5]], "relaxed_in": "r²SCAN", "before_relaxation": {"source": "a calculated one from the Alexandria database", "space_group": "Cmmm", "cell": {"a": 4.468, "b": 8.784, "c": 4.445}, "sites": [["V", "4i", 0, 0.3251, 0], ["V", "4j", 0, 0.1871, 0.5], ["Au", "2a", 0, 0, 0], ["Ga", "2c", 0.5, 0, 0.5]]}}, "notes_on_the_results": {"notes": ["In its magnetic order, a distortion strains the crystal by up to 0.2%, which is averaged out in the structure that is given."]}, "run_times": {"relaxation_and_ground_state": ["The learned potential PET-OMat, first guess at the structure, which DFT may not use (6 atoms): 9 s on 4 vCPUs (Intel Xeon).", "Our DFT code, r²SCAN single point, 13 runs (6 atoms): from 9 s (560 k-points, light settings) to 49 s (560 k-points, spin-polarised, light settings) on 4 vCPUs (Intel Xeon), summing to 5.2 min.", "Our DFT code, r²SCAN single point, 25 runs (spin-polarised): from 8 s (12 atoms, 280 k-points, light settings) to 57 s (12 atoms, 320 k-points, light settings) on 16 vCPUs, summing to 9.4 min.", "Our DFT code, r²SCAN relaxation, 7 runs (spin-polarised): from 15 s (6 atoms, 432 k-points, 6 steps) to 46 s (12 atoms, 240 k-points, 6 steps) on 16 vCPUs, summing to 3.3 min.", "Our DFT code, r²SCAN single point (6 atoms, 560 k-points, spin-polarised, light settings): 4.3 min on 4 vCPUs (Intel Xeon).", "Our DFT code, r²SCAN single point (12 atoms, 280 k-points, spin-polarised, light settings): 1.7 min on 16 vCPUs (Intel Xeon).", "Our DFT code, r²SCAN single point with band energies (12 atoms, 576 k-points, bands at 342 k-points, spin-polarised): 31 s on 16 vCPUs (AMD EPYC).", "Our DFT code, r²SCAN single point with density of states (12 atoms, 120 k-points, 960-point k-mesh for the density of states, spin-polarised): 23 s on 16 vCPUs (AMD EPYC).", "Our DFT code, r²SCAN+SOC single point with density of states (12 atoms, 120 k-points, 960-point k-mesh for the density of states): 65 s on 16 vCPUs (AMD EPYC).", "Together these used 5.0 vCPU-hours."]}}